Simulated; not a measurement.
{"fragment": "Al(CH3CH(CH2)CH3)3", "formula": "AlC12H27", "abbreviations": {"CH3CH(CH2)CH3": "isobutyl, C4H9"}, "face": "NiAl(100)", "about": "Part of a network of reactions for the thermal atomic layer deposition of NiAl on itself. The slab was cut from the crystal at rev-vdW-DF2's lattice (a = 2.881 Å), and is 8.6 Å thick, with its lowest 57% of atoms held and Al outermost. In rev-vdW-DF2 its surface energy is 26% above that of the lowest face that was tried, (110), at chemical potentials midway between those of the film's equilibria with its two neighbouring solids. In rev-vdW-DF2's tests of this slab with Cl, CO and an adatom, a finer k-mesh than the energies' moved an energy of adsorption by up to 0.02 eV (1.4%), a wider cell (where the site was the same) by 0.007 eV (0.4%), and more held layers by 0.03 eV (1.9%), where the percentages are of those energies' mean size.", "method": "Plane-wave PAW DFT. rev-vdW-DF2 made the structures and vibrations, from starts that learned potentials proposed, and r²SCAN+rVV10, optB88-vdW and RPBE are single points on those structures. optB88-vdW is close kin to rev-vdW-DF2, so their agreement shows little, and RPBE has no dispersion, so it binds large fragments too weakly. A star marks what is adsorbed. Each fragment is alone in its cell on a clean face, where a film that grows is crowded and rough. Energies are electronic, with no zero-point energy unless they say so. The slab is Al72Ni54, with its lowest 72 atoms held, in a cell of 1.49 nm² by 27.5 Å, with a dipole correction. Its k-mesh is 2×2 shifted for structures and 3×3 shifted for energies, which are extrapolated from a Gaussian smearing of 0.2 eV. Each energy had a search for lower electronic states. rev-vdW-DF2's also tested for a magnet, and the other methods have spin only where it found one. Free molecules and solids were relaxed in rev-vdW-DF2 too, in cells and meshes of their own, and each method has one cutoff for them and the slab. Atoms count as bonded within 1.22 times the sum of their covalent radii plus 0.1 Å, and hollows of different stacking aren't told apart. Wavenumbers are with the slab held still, so by the reduced mass the stretch of a bond to one of its atoms is too low, by up to about half where that atom is much the lighter.", "search": "The learned potential PET-MAD relaxed 112 starts, which were made by bringing the free molecule down onto the face, and as that could put its centre on the slab, 72 more that were docked. It then tried 96 changes to the lowest. Another learned potential relaxed 144 more starts. DFT relaxed 4 of the proposed structures.", "known_errors": ["Against 9 binding energies of H, O and small molecules on Ru, Rh and Ir, derived from measurements, the mean absolute error was 0.33 eV (29% of the mean size) in rev-vdW-DF2, 0.49 (43%) in r²SCAN+rVV10, 0.33 (29%) in optB88-vdW and 0.29 (25%) in RPBE. In rev-vdW-DF2, all of them were too strong. RPBE's error is mostly that of NH₃ and two alkanes, which it binds too weakly or not at all. In rev-vdW-DF2, 7 differences between them of over 0.2 eV (0.61 on average) were 25% off, and 100% had the right sign. So rev-vdW-DF2 missed our pass mark (0.2 eV and 25%, with differences under 50% off and 85% right in sign). Trends between faces are barely tested. No measured case had a halogen, a precursor or a large ligand, or was on Mo or a compound.", "In all 26 whole reactions that were checked against tabulated enthalpies (of metal halides, carbonyls and RuO₄), all four methods put the way from the gaseous precursor to the film too far uphill, by a mean 1.6 to 1.9 eV a molecule (47% to 57% of the mean size). Their spread doesn't show this error, and how it's shared among the steps is unknown.", "A random 75 early fragments were searched again, about three times as hard and from another seed. In rev-vdW-DF2 that found a state over 0.1 eV lower (3% of a mean formation energy) in 6 of them, by at most 0.8 eV. The larger ones among them had had about 50 to 65 starts on PET-MAD, where later ones have 112."], "adsorption_energy_eV": {"reaction": "Al(CH3CH(CH2)CH3)3(g) → Al(CH3CH(CH2)CH3)3*", "rev-vdW-DF2": -1.78, "r²SCAN+rVV10": -1.91, "optB88-vdW": -1.93, "RPBE": 0.15, "range": "2.08 eV, 144% of their mean size (0.15 eV without RPBE)", "signs": "differ, but only by RPBE's"}, "formation_energy_eV": {"reaction": "Al(solid) + 12 CH4(g) → Al(CH3CH(CH2)CH3)3* + 10.5 H2(g)", "rev-vdW-DF2": 6.02, "r²SCAN+rVV10": 6.86, "optB88-vdW": 5.64, "RPBE": 9.8, "range": "4.16 eV, 59% of their mean size (1.22 eV without RPBE)", "signs": "agree"}, "desorption": {"about": "Whole, by detailed balance with an ideal gas, assuming that every collision sticks with no barrier, on 15 sites a nm². It may react sooner. The adsorbate's atoms vibrate harmonically on a rigid slab, with imaginary modes and those under 50 cm⁻¹ raised to that, which understates the entropy of what is loosely bound.", "°C": [200, 300, 400], "rev-vdW-DF2_zero_point_change_on_adsorbing_eV": -0.07, "free_energy_of_adsorption_at_10_Pa_eV": {"rev-vdW-DF2": [-0.33, -0.03, 0.28], "r²SCAN+rVV10": [-0.46, -0.15, 0.15], "optB88-vdW": [-0.48, -0.18, 0.13]}, "log10_rate_constant_per_s": {"rev-vdW-DF2": [0.2, 3.5, 5.8], "r²SCAN+rVV10": [-1.2, 2.4, 4.8], "optB88-vdW": [-1.4, 2.2, 4.6], "range": [1.6, 1.3, 1.2]}, "unbound_at_this_structure_or_too_weakly_bound_for_a_rate_in": ["RPBE"]}, "in_rev-vdW-DF2": {"bonded": "Al to 2 Al; C to 1 Al", "bonds_to_the_slab_Å": {"Al1–Al(s)": [2.62, 2.95], "C2–Al(s)": [2.18]}, "own_bonds_Å": {"Al1–C2": 2.28, "C2–C5": 1.55, "C5–C7": 1.53, "C5–C11": 1.53, "Al1–C15": 2.01, "C15–C18": 1.53, "C18–H19": 1.14, "C18–C20": 1.53, "C18–C24": 1.53, "Al1–C28": 2.02, "C28–C31": 1.53, "C31–C33": 1.52, "C31–C37": 1.53}, "bader_charge_e": -0.56, "bader_charges_e": {"Al1": 1.97, "C2": -0.87, "C5": 0.08, "C7": 0.02, "C11": 0.01, "C15": -0.63, "C18": 0.07, "C20": 0.02, "C24": 0.02, "C28": -0.63, "C31": 0.08, "C33": 0.01, "C37": 0.01}, "work_function_eV": {"clean": 4.24, "with_it": 3.81}, "largest_move_of_a_slab_atom_Å": 0.27, "wavenumbers_cm-1": "45 51 58 64 69 80 87 88 91 93 99 104 135 161 176 191 203 221 229 233 240 248 260 268 291 333 345 350 370 383 390 424 432 489 534 573 598 607 643 793 802 804 871 879 897 917 933 937 939 940 945 978 987 1007 1039 1045 1049 1114 1126 1143 1148 1149 1160 1163 1173 1193 1218 1227 1249 1260 1290 1317 1340 1340 1343 1347 1357 1361 1367 1381 1390 1420 1421 1422 1426 1427 1430 1438 1439 1442 1444 1444 1448 2412 2482 2786 2880 2887 2894 2903 2911 2911 2915 2918 2922 2925 2928 2934 2968 2974 2976 2977 2981 2981 2983 2986 2987 2988 2996 3000", "poses_and_their_eV_above_it_on_the_structures_mesh": [["Al to 2 Al; C to 1 Al", 0.0], ["Al to 2 Al; C to 1 Al", 0.09], ["Al to 1 Al", 0.21]], "structure_Å": "Al1 0.00 0.00 2.53; C2 -1.09 -1.99 2.35; H3 -0.08 -2.40 2.57; H4 -1.53 -2.87 1.82; C5 -1.90 -1.92 3.67; H6 -1.54 -1.09 4.30; C7 -1.69 -3.21 4.47; H8 -2.24 -3.18 5.42; H9 -0.63 -3.38 4.69; H10 -2.06 -4.08 3.89; C11 -3.39 -1.68 3.42; H12 -3.83 -2.53 2.86; H13 -3.58 -0.77 2.83; H14 -3.94 -1.59 4.37; C15 1.52 -0.51 3.75; H16 1.89 0.48 4.07; H17 1.10 -0.98 4.66; C18 2.70 -1.35 3.24; H19 2.68 -1.35 2.10; C20 4.06 -0.76 3.62; H21 4.16 0.27 3.26; H22 4.89 -1.35 3.20; H23 4.17 -0.74 4.72; C24 2.61 -2.82 3.65; H25 2.67 -2.91 4.75; H26 1.67 -3.29 3.33; H27 3.44 -3.41 3.22; C28 -1.29 1.29 3.39; H29 -2.33 1.01 3.13; H30 -1.21 1.15 4.49; C31 -1.09 2.77 3.10; H32 -1.13 2.91 1.97; C33 0.28 3.28 3.53; H34 0.42 4.35 3.28; H35 1.10 2.72 3.04; H36 0.40 3.17 4.62; C37 -2.21 3.66 3.64; H38 -2.23 3.61 4.74; H39 -2.08 4.71 3.35; H40 -3.19 3.32 3.27; Al(s) 0.79 0.58 0.10; Al(s) -1.24 -1.41 0.25"}, "doubts": ["Some of these results are doubtful; see the notes after them."], "notes_on_the_results": {"doubts": ["In DFT 1 of its 4 starts didn't stay whole, and the lowest of those became Al(CH3CH(CH2)CH3)2* + CH3CH(CH2)CH3*, so this minimum may be a high and short-lived one, whose energy is no guide to how strongly the face binds it."]}, "run_times": ["a search for a fragment's poses with the learned potential PET-MAD (166 atoms): 2,077 s on 16 vCPUs (AMD EPYC).", "relaxations with a learned potential, and not DFT (166 atoms): 56 s on one shared H100.", "rev-vdW-DF2 relaxation of a slab, 5 runs (126 to 166 atoms): 69 to 778 s each on 16 vCPUs (Intel Xeon).", "rev-vdW-DF2 single point on a slab, with a search for lower electronic states, 3 runs (126 to 166 atoms): 41 to 1,369 s each on 16 vCPUs (AMD EPYC, Intel Xeon).", "r²SCAN+rVV10 single point on a slab, with a search for lower electronic states, 2 runs (126 to 166 atoms): 311 to 401 s each on 16 vCPUs (AMD EPYC, Intel Xeon).", "optB88-vdW single point on a slab, with a search for lower electronic states, 2 runs (126 to 166 atoms): 77 to 259 s each on 16 vCPUs (AMD EPYC, Intel Xeon).", "RPBE single point on a slab, with a search for lower electronic states, 2 runs (126 to 166 atoms): 101 to 196 s each on 16 vCPUs (AMD EPYC, Intel Xeon).", "rev-vdW-DF2 force constants of an adsorbate by finite differences in the DFT code, 7 runs (166 atoms): 855 to 3,369 s each on 16 vCPUs (AMD EPYC, Intel Xeon)."]}